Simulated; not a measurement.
{"formula": "CrAu8", "space_group": "I4/mmm", "property": "Bader charges", "method": {"name": "r²SCAN, with Bader's analysis of the density", "program": "our DFT code", "known_error": "In our tests on over 100 crystals, our DFT code's and VASP's mean charges of an element differed by 0.01 e in the median, and by about 0.3 e at most, in perchlorates, where our DFT code's match a calculation with all the electrons."}, "notes": ["Sites are numbered by element in the order of the structure's list, and are given only where an element's atoms differ by 0.05 e or more.", "A Bader charge is not an oxidation state: in a salt it's usually smaller, and in an alloy it also counts how the atoms share the space.", "Our own script averages the atoms' charges, and gives any maximum of the density on a bond between two like atoms of a non-metal or metalloid to those atoms.", "Electrons between the atoms, as in an electride, count as an atom's unless the density has a maximum there.", "The values leave out spin–orbit coupling.", "The remaining notes are on the crystal's structure and ground state.", "r²SCAN puts the magnetic metals Cr, Fe and Co too low in energy beside many of their compounds, so one that has been made can seem unstable, most of all where that element is among its competing phases.", "r²SCAN can give a metal moments that are too large, or that the real one lacks, and can choose the wrong order."], "values": {"mean_charges_e": {"Cr": 1.03, "Au": -0.13}, "charges_of_unlike_sites_e": {"Au1": -0.16, "Au2": -0.1}, "mean_basin_volumes_Å3": {"Cr": 11.2, "Au": 18.1}}, "structure": {"cell": {"a": 8.729, "c": 4.094}, "sites": [["Cr", "2a", 0, 0, 0], ["Au", "8h", 0.3366, 0.3366, 0], ["Au", "8i", 0.3305, 0, 0]], "relaxed_in": "r²SCAN", "starting_structure": "a calculated one from the Alexandria database"}, "ground_state": {"method": "r²SCAN", "program": "our DFT code", "energy_above_hull_meV_per_atom": 8, "magnetic_order": "ferromagnetic"}, "run_times": {"this_property": ["Our DFT code, r²SCAN single point with Bader charges (9 atoms, 648 k-points, spin-polarised): 20 s on 16 vCPUs (AMD EPYC)."]}}